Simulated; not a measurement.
{"series": "A free film of a compound in the phase α-PbO₂-type (Pbcn) with (001) faces, 7 layers of cations thick, at its crystal's own lattice, bare", "what_changes": "the compound", "about": "These values are gathered from the members' own records, and the series may have further members that aren't given here. A pair of members is compared in the methods that have both. The methods disagree on it if two put it in opposite orders, each by more than any stated margin, and it's otherwise too close to tell if one is within that margin. Signs are counted likewise. A percentage is null where the mean size is within the margin. Agreement between methods doesn't show that they're right.", "quantities": [{"quantity": "the mean surface energy of its two faces, in J/m²", "methods_and_checks": ["Single points, in VASP unless another code is named, on r²SCAN+rVV10 structures that the learned potential PET-MAD searched, at 0 K with static nuclei. One-shot HSE06 is HSE06's energy and levels on r²SCAN+rVV10's orbitals, without self-consistency. r²SCAN+rVV10's bare surface energies, as means over Wulff shapes, against 17 measured on oxides, nearly all by calorimetry on powders: 28% off on average (our mark is 25%), and 7 are too large in size; the changes between them are 79% off (mark 50%), and 37 of 49 go the right way. This missed our marks. The measurements disagree too: monoclinic ZrO2 has 3.45 J/m² by its heat of solution (Radha et al., 2009), and 1.93 by that of adsorbing water (Drazin and Castro, 2015). r²SCAN+rVV10's shifts of the outer atoms, against 18 from diffraction on TiO2, Al2O3, MgO and ZnO: 64% off on average (our mark is 40%), and 12 are too large in size; 16 of 18 have the right sign. This missed our marks. A search with twice the effort, from another seed, found a lower form, by over 0.02 J/m², in 0 of 40 bare films that keep their phase. The largest gain was 0.00 J/m², or 0% of their mean surface energy. The records give the forms so found, but a film with no such start may have missed as much."], "members": [{"member": "TiO2", "r²SCAN+rVV10": 1.56, "r²SCAN": 1.324, "PBEsol": 1.211, "LDA": 1.45, "one-shot HSE06": 1.178}, {"member": "SnO2", "r²SCAN+rVV10": 1.897, "r²SCAN": 1.663, "PBEsol": 1.512, "LDA": 1.771, "one-shot HSE06": 1.558}], "agreement": {"margin": 0.02, "all methods": {"on_each_member's_sign": {"agree": 2, "disagree": 0}, "on_each_pair's_order": {"agree": 1, "disagree": 0}}, "r²SCAN against r²SCAN+rVV10": {"on_each_member's_sign": {"agree": 2, "disagree": 0}, "on_each_pair's_order": {"agree": 1, "disagree": 0}, "mean_difference": -0.235, "mean_absolute_difference_as_percent_of_the_mean_size": 13.6, "mean_absolute_difference_in_changes_between_members_as_percent_of_their_mean_size": 0.6}, "PBEsol against r²SCAN+rVV10": {"on_each_member's_sign": {"agree": 2, "disagree": 0}, "on_each_pair's_order": {"agree": 1, "disagree": 0}, "mean_difference": -0.367, "mean_absolute_difference_as_percent_of_the_mean_size": 21.2, "mean_absolute_difference_in_changes_between_members_as_percent_of_their_mean_size": 10.7}, "LDA against r²SCAN+rVV10": {"on_each_member's_sign": {"agree": 2, "disagree": 0}, "on_each_pair's_order": {"agree": 1, "disagree": 0}, "mean_difference": -0.118, "mean_absolute_difference_as_percent_of_the_mean_size": 6.8, "mean_absolute_difference_in_changes_between_members_as_percent_of_their_mean_size": 4.7}, "one-shot HSE06 against r²SCAN+rVV10": {"on_each_member's_sign": {"agree": 2, "disagree": 0}, "on_each_pair's_order": {"agree": 1, "disagree": 0}, "mean_difference": -0.361, "mean_absolute_difference_as_percent_of_the_mean_size": 20.9, "mean_absolute_difference_in_changes_between_members_as_percent_of_their_mean_size": 12.8}}}, {"quantity": "the film's energy over the compound's usual crystal, in meV per cation", "methods_and_checks": ["Single points, in VASP unless another code is named, on r²SCAN+rVV10 structures that the learned potential PET-MAD searched, at 0 K with static nuclei. One-shot HSE06 is HSE06's energy and levels on r²SCAN+rVV10's orbitals, without self-consistency. r²SCAN+rVV10's bare surface energies, as means over Wulff shapes, against 17 measured on oxides, nearly all by calorimetry on powders: 28% off on average (our mark is 25%), and 7 are too large in size; the changes between them are 79% off (mark 50%), and 37 of 49 go the right way. This missed our marks. The measurements disagree too: monoclinic ZrO2 has 3.45 J/m² by its heat of solution (Radha et al., 2009), and 1.93 by that of adsorbing water (Drazin and Castro, 2015). r²SCAN+rVV10's shifts of the outer atoms, against 18 from diffraction on TiO2, Al2O3, MgO and ZnO: 64% off on average (our mark is 40%), and 12 are too large in size; 16 of 18 have the right sign. This missed our marks. A search with twice the effort, from another seed, found a lower form, by over 0.02 J/m², in 0 of 40 bare films that keep their phase. The largest gain was 0.00 J/m², or 0% of their mean surface energy. The records give the forms so found, but a film with no such start may have missed as much."], "members": [{"member": "TiO2", "r²SCAN+rVV10": 320.1, "r²SCAN": 274.7, "PBEsol": 246.2, "LDA": 294.1, "one-shot HSE06": 253.2}, {"member": "SnO2", "r²SCAN+rVV10": 499.1, "r²SCAN": 451.8, "PBEsol": 407.5, "LDA": 464.3, "one-shot HSE06": 435.7}], "agreement": {"margin": 3.0, "all methods": {"on_each_member's_sign": {"agree": 2, "disagree": 0}, "on_each_pair's_order": {"agree": 1, "disagree": 0}}, "r²SCAN against r²SCAN+rVV10": {"on_each_member's_sign": {"agree": 2, "disagree": 0}, "on_each_pair's_order": {"agree": 1, "disagree": 0}, "mean_difference": -46.4, "mean_absolute_difference_as_percent_of_the_mean_size": 11.3, "mean_absolute_difference_in_changes_between_members_as_percent_of_their_mean_size": 1.1}, "PBEsol against r²SCAN+rVV10": {"on_each_member's_sign": {"agree": 2, "disagree": 0}, "on_each_pair's_order": {"agree": 1, "disagree": 0}, "mean_difference": -82.8, "mean_absolute_difference_as_percent_of_the_mean_size": 20.2, "mean_absolute_difference_in_changes_between_members_as_percent_of_their_mean_size": 9.9}, "LDA against r²SCAN+rVV10": {"on_each_member's_sign": {"agree": 2, "disagree": 0}, "on_each_pair's_order": {"agree": 1, "disagree": 0}, "mean_difference": -30.4, "mean_absolute_difference_as_percent_of_the_mean_size": 7.4, "mean_absolute_difference_in_changes_between_members_as_percent_of_their_mean_size": 4.9}, "one-shot HSE06 against r²SCAN+rVV10": {"on_each_member's_sign": {"agree": 2, "disagree": 0}, "on_each_pair's_order": {"agree": 1, "disagree": 0}, "mean_difference": -65.2, "mean_absolute_difference_as_percent_of_the_mean_size": 15.9, "mean_absolute_difference_in_changes_between_members_as_percent_of_their_mean_size": 2.0}}}, {"quantity": "the film's gap, in eV", "methods_and_checks": ["Single points, in VASP unless another code is named, on r²SCAN+rVV10 structures that the learned potential PET-MAD searched, at 0 K with static nuclei. One-shot HSE06 is HSE06's energy and levels on r²SCAN+rVV10's orbitals, without self-consistency. The crystals' ionisation energies in HSE06, one-shot or self-consistent, against 9 from photoemission on oxides and GaN: 7% off on average (our mark is 10%), and 3 are too large in size; the changes between them are 71% off (mark 50%), and 24 of 27 go the right way. This missed our marks. A search with twice the effort, from another seed, found a lower form, by over 0.02 J/m², in 0 of 40 bare films that keep their phase. The largest gain was 0.00 J/m², or 0% of their mean surface energy. The records give the forms so found, but a film with no such start may have missed as much. One-shot gaps are wider than self-consistent ones by 10% in TiO2, 32% in CeO2, and within 5% of them in our other compounds that had both."], "members": [{"member": "TiO2", "r²SCAN+rVV10": 2.91, "one-shot HSE06": 4.5}, {"member": "SnO2", "r²SCAN+rVV10": 1.24, "one-shot HSE06": 2.29}], "agreement": {"margin": 0.05, "one-shot HSE06 against r²SCAN+rVV10": {"on_each_member's_sign": {"agree": 2, "disagree": 0}, "on_each_pair's_order": {"agree": 1, "disagree": 0}, "mean_difference": 1.32, "mean_absolute_difference_as_percent_of_the_mean_size": 63.6, "mean_absolute_difference_in_changes_between_members_as_percent_of_their_mean_size": 32.3}}}, {"quantity": "the crystal's ionisation energy through the film's faces, as their mean, in eV", "methods_and_checks": ["Single points, in VASP unless another code is named, on r²SCAN+rVV10 structures that the learned potential PET-MAD searched, at 0 K with static nuclei. One-shot HSE06 is HSE06's energy and levels on r²SCAN+rVV10's orbitals, without self-consistency. The crystals' ionisation energies in HSE06, one-shot or self-consistent, against 9 from photoemission on oxides and GaN: 7% off on average (our mark is 10%), and 3 are too large in size; the changes between them are 71% off (mark 50%), and 24 of 27 go the right way. This missed our marks. A search with twice the effort, from another seed, found a lower form, by over 0.02 J/m², in 0 of 40 bare films that keep their phase. The largest gain was 0.00 J/m², or 0% of their mean surface energy. The records give the forms so found, but a film with no such start may have missed as much. One-shot gaps are wider than self-consistent ones by 10% in TiO2, 32% in CeO2, and within 5% of them in our other compounds that had both."], "members": [{"member": "TiO2", "r²SCAN+rVV10": 7.42, "one-shot HSE06": 8.08}, {"member": "SnO2", "r²SCAN+rVV10": 8.28, "one-shot HSE06": 9.13}], "agreement": {"margin": 0.05, "one-shot HSE06 against r²SCAN+rVV10": {"on_each_member's_sign": {"agree": 2, "disagree": 0}, "on_each_pair's_order": {"agree": 1, "disagree": 0}, "mean_difference": 0.755, "mean_absolute_difference_as_percent_of_the_mean_size": 9.6, "mean_absolute_difference_in_changes_between_members_as_percent_of_their_mean_size": 22.1}}}, {"quantity": "the mean surface stress, in N/m", "methods_and_checks": ["Single points, in VASP unless another code is named, on r²SCAN+rVV10 structures that the learned potential PET-MAD searched, at 0 K with static nuclei. One-shot HSE06 is HSE06's energy and levels on r²SCAN+rVV10's orbitals, without self-consistency. It hasn't been checked against measurements. A search with twice the effort, from another seed, found a lower form, by over 0.02 J/m², in 0 of 40 bare films that keep their phase. The largest gain was 0.00 J/m², or 0% of their mean surface energy. The records give the forms so found, but a film with no such start may have missed as much."], "members": [{"member": "TiO2", "r²SCAN+rVV10": 0.43}, {"member": "SnO2", "r²SCAN+rVV10": 2.9}]}]}